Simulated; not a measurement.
{"formula": "CaPaO2N", "space_group": "I4/mcm", "property": "spin–orbit splittings at the band edges", "method": {"name": "r²SCAN with spin–orbit coupling", "program": "dft", "known_error": "In our tests on 11 semiconductors with no atom heavier than tellurium, r²SCAN's split-off energies were typically 5% under the measured ones (in Carrier and Wei, arXiv:cond-mat/0403409), while its gaps are usually too narrow, and its spin splittings have had only one test against measurement (Sakano et al., arXiv:1205.3005)."}, "notes": ["The bands, and so the gap, were made self-consistent with spin–orbit coupling, with no atom moved.", "The crystal has an inversion, which with time reversal keeps every level twofold, so no band's spins are split.", "Coordinates of k are in the reciprocal axes of the conventional cell.", "The remaining notes are on the crystal's structure and ground state.", "Few compounds of Pa have been made, so a missing competing phase is likelier than usual.", "Where empty 5f levels set the gap, that in r²SCAN can be far narrower than a hybrid functional's, and we haven't tested it against measurement.", "With spin–orbit coupling a gap in r²SCAN is usually too narrow, so it needn't be nearer the real one than the gap without."], "values": {"r²SCAN_gap_without_the_coupling_eV": 2.02, "r²SCAN_gap_with_the_coupling_eV": 1.8, "valence_top_at": "Γ", "conduction_bottom_at": "near k = (0, 0, 0.67)", "valence_spin_splitting_meV": 0, "valence_spin_splitting_coefficient_α_eV_Å": 0, "conduction_spin_splitting_meV": 0, "conduction_spin_splitting_coefficient_α_eV_Å": 0}, "structure": {"cell": {"a": 5.951, "c": 8.594}, "sites": [["Ca", "4b", 0, 0.5, 0.25], ["Pa", "4c", 0, 0, 0], ["O", "8h", 0.1597, 0.6597, 0], ["N", "4a", 0, 0, 0.25]], "relaxed_in": "r²SCAN", "starting_structure": "a guess, made by putting other elements into a known structure and scaling its cell"}, "ground_state": {"method": "r²SCAN", "program": "dft", "energy_above_hull_meV_per_atom": 185, "magnetic_order": "none"}, "notes_on_the_results": {"notes": ["Without the coupling, neither edge is a threefold level that lies clear of the other bands, so no split-off energy is given."]}, "run_times": {"this_property": ["r²SCAN+SOC single point with band energies (10 atoms, 75 k-points, with a search for the band edges over many further k-points): 17 s on 16 vCPUs (Intel Xeon)."]}}